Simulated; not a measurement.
{"formula": "Ca4AuGe3", "space_group": "Pmm2", "property": "Mössbauer parameters", "of": {"nucleus": "197Au"}, "method": {"name": "r²SCAN", "program": "dft", "known_error": "Those of linear gold(I) were 11 to 38% too small, and those of square-planar gold(III) up to 1.9 mm/s off, most of all where the measured one is near zero."}, "notes": ["Spin–orbit coupling is left out, which can move the gradients at and beside Au. In our tests it moved some heavy elements' by next to nothing, and Bi's in Bi₂Se₃ by over half.", "Where the asymmetry is near 1, the signs and Vzz's axis say little.", "The line was fitted to shifts from −1.47 to +2.45 mm/s, so one outside that range may be further off."], "structure": {"cell": {"a": 4.038, "b": 4.477, "c": 11.094}, "sites": [["Ca", "1a", 0, 0, 0], ["Ca", "1b", 0, 0.5, 0.4997], ["Ca", "1c", 0.5, 0, 0.7203], ["Ca", "1d", 0.5, 0.5, 0.2204], ["Au", "1a", 0, 0, 0.2812], ["Ge", "1b", 0, 0.5, 0.7867], ["Ge", "1c", 0.5, 0, 0.4408], ["Ge", "1d", 0.5, 0.5, 0.9297]], "relaxed_in": "r²SCAN", "starting_structure": "a calculated one from the Alexandria database"}, "values": {"sites": {"Au": {"isomer_shift_mm_per_s": null, "quadrupole_splitting_mm_per_s": 3.66, "Vzz_1e21_V_per_m2": 31.2, "asymmetry": 0.81, "Vzz_axis": "along b"}}}, "ground_state": {"method": "r²SCAN", "program": "dft", "energy_above_hull_meV_per_atom": 50, "magnetic_order": "none"}, "notes_on_the_results": {"notes": ["The parameters are for atoms at rest. Velocities are for the γ ray of 77.3 keV. The splitting has the sign of eQVzz, for the ground level's tabulated quadrupole moment Q of +547 mb (Stone, IAEA, INDC(NDS)-0833, 2021).", "At Au the isomer shift comes out as +5.66 mm/s.", "By Löwdin's projections in the DFT code, Au's d orbitals hold 9.63 electrons, and dxy + dx²−y² − (dxz + dyz)/2 − dz² is −0.04, with z along the axis of Vzz. These counts move charge from anions to cations, so they compare only between sites with like neighbours, and to about 0.03 electron. A positive imbalance makes Vzz more positive, but uneven p orbitals, which aren't counted, often outweigh it.", "The isomer shift is against a source in Pt, from the density at the nucleus by a straight line that is fitted to the measured shifts of 12 sites. It misses those by nearly a fifth of their range, so the shift isn't given as a value."]}, "run_times": {"this_property": ["r²SCAN single point with electric field gradients (8 atoms, 1,950 k-points): 2.1 min on 4 vCPUs (Intel Xeon).", "r²SCAN single point with electric field gradients on a coarser k-mesh as a check (8 atoms, 880 k-points): 70 s on 4 vCPUs (Intel Xeon).", "r²SCAN single point (8 atoms, 432 k-points, spin-polarised): 51 s on 16 vCPUs (AMD EPYC).", "Together these used 27 vCPU-minutes."]}}